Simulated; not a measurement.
{"formula": "ZrCoGa", "space_group": "P-62m", "property": "phonon-limited electrical resistivity", "method": {"name": "An attempt at harmonic phonons and their coupling to the electrons by linear response in r²SCAN, without spin–orbit coupling", "program": "dft", "known_error": "In our tests, several metals that have been made had an imaginary phonon in PBEsol, and of the 48 that didn't, three had one in r²SCAN."}, "notes": ["The run wasn't on the structure given, but on the one to which it relaxes again in r²SCAN without moments.", "The remaining notes are on the crystal's structure and ground state.", "r²SCAN puts the magnetic metals Cr, Fe and Co too low in energy beside many of their compounds, so one that has been made can seem unstable, most of all where that element is among its competing phases.", "r²SCAN can give a metal moments that are too large, or that the real one lacks, and can choose the wrong order."], "caution": "The crystal's structure or ground state is in some doubt; see the notes after the results.", "structure": {"cell": {"a": 7.006, "c": 3.277}, "sites": [["Zr", "3f", 0.3998, 0, 0], ["Co", "1a", 0, 0, 0], ["Co", "2d", "1/3", "2/3", 0.5], ["Ga", "3g", 0.7348, 0, 0.5]], "relaxed_in": "r²SCAN", "starting_structure": "a calculated one from the Materials Project"}, "values": {"resistivity_300K_microohm_cm": null}, "ground_state": {"method": "r²SCAN", "program": "dft", "energy_above_hull_meV_per_atom": 5, "magnetic_order": "ferrimagnetic", "kind_of_order_is_decided_in_this_method": false}, "notes_on_the_results": {"notes": ["No value is given. The ground state has moments, which a run in PBEsol didn't keep, and this calculation is of the crystal without them.", "In r²SCAN it has an imaginary harmonic phonon, of 11.7i meV at q = (0.5, 0, 0.5) in the reciprocal axes of the cell that is given. The crystal may distort, or be held by its atoms' own motion, or the functional may be wrong. In that phonon, Co has 69% of the atoms' mean square displacement and Ga 29%. That displacement is 69% along c and 31% in the plane of a and b. Of the mean square motion between Co and its nearest neighbours (Ga and Zr), 16% is along the bonds and the rest across them.", "The remaining notes are on the crystal's structure and ground state.", "The magnetic order is undecided, since most of the net moment is that of Co spins, alone or in chains or layers, on which the other spins' couplings largely cancel, and no order was obtained that differs only in that these alternate."]}, "run_times": {"this_property": ["r²SCAN single point, 2 runs (9 atoms): 13 s (112 k-points) and 54 s (735 k-points) on 4 vCPUs (Intel Xeon).", "r²SCAN relaxation (9 atoms, 297 k-points, 6 steps): 64 s on 4 vCPUs (Intel Xeon).", "r²SCAN DFPT electron–phonon coupling with its ground state, Boltzmann resistivity and Eliashberg equations, stopped early after an imaginary phonon (9 atoms, 128 k-points, 16-point q-mesh): 2.2 min on 60 vCPUs (Intel Xeon).", "Together these used 2.3 vCPU-hours."]}}